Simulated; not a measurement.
{"formula": "Mg2PN3", "space_group": "Cmc2_1", "property": "band gap", "method": {"name": "HSE06, without phonons or spin–orbit coupling, but for the values that name the coupling", "program": "dft"}, "notes": ["HSE06's band edges were sought on its k-mesh, at points where the ground state's bands lie at or near their edges, and where its own levels pointed to a narrower gap. So a place that symmetry doesn't fix is usually taken from those bands, and is only rough.", "Coordinates of k are in the reciprocal axes of the conventional cell."], "structure": {"cell": {"a": 9.724, "b": 5.653, "c": 4.707}, "sites": [["Mg", "8b", 0.1633, 0.1662, 0], ["P", "4a", 0, 0.338, 0.4778], ["N", "4a", 0, 0.3901, 0.1233], ["N", "8b", 0.1405, 0.1969, 0.5496]], "relaxed_in": "r²SCAN", "starting_structure": "a calculated one from the Materials Project"}, "values": {"band_gap_eV": 5.07, "gap_type": "indirect", "valence_top_at": "near k = (0, 0, 0.48)", "conduction_bottom_at": "Γ", "least_direct_gap_eV": 5.79, "least_direct_gap_at": "near k = (1, 0.27, 0.29)", "band_gap_with_spin_orbit_eV": 5.07}, "measured": ["The measured optical gap is 5 eV, at an unstated temperature, by diffuse reflectance spectroscopy, taken here to be of the form with space group Cmc2_1 (Mallmann et al., Chemistry – A European Journal, 2018).", "A measured optical gap includes the effect of vibrations, which usually narrow it, by as much as 1 eV in the widest gaps. The exciton's binding lowers it too, and only some calculations include that. It can lie above a calculated one where the gap is indirect or forbidden, or where it is read from a Tauc plot, which depends on the kind of transition that is assumed.", "Measured: band gap 5.0 eV (powder, diffuse reflectance).", "Measured: band gap 5.3 eV (powder, N K-edge X-ray emission and absorption spectroscopy)."], "ground_state": {"method": "r²SCAN", "program": "dft", "energy_above_hull_meV_per_atom": 0, "band_gap_eV": 4.3, "magnetic_order": "none"}, "notes_on_the_results": {"notes": ["Spin–orbit coupling doesn't change the gap in r²SCAN on this structure, and so is taken not to change HSE06's."], "on_the_method": {"known_error": "In our tests on crystals other than halides to which it gave 4 to 6 eV, HSE06 missed 14 measured band gaps by 0.4 eV on average, nearly always too narrow, and 28 edges of absorption by as much, either way."}}, "run_times": {"this_property": ["HSE06 single point with band energies (12 atoms, 48 k-points, bands at 5 k-points): 38 s on 16 vCPUs (Intel Xeon).", "r²SCAN+SOC single point with band energies (12 atoms, 72 k-points, with a search for the band edges): 55 s on 16 vCPUs (AMD EPYC).", "Together these used 25 vCPU-minutes.", "Of these, the runs added for a study of the band edges with spin–orbit coupling used 15 vCPU-minutes."]}}